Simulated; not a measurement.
{"formula": "EuPd2Si2", "space_group": "I4/mmm", "property": "relaxed structure and ground state", "method": {"name": "revPBE", "program": "dft", "in_general": "The crystal is relaxed with density functional theory in a plane-wave PAW code, using revPBE, a GGA functional, with spin. DFT starts from a learned potential's guess (PET-MAD or PET-OMat) where that lies near the starting structure, and from the starting structure too where the guess goes far. A few collinear magnetic orders are tried wherever a moment survives, and the relaxation keeps the starting symmetry unless such an order lowers it. All this is at 0 K, for perfectly ordered crystals, without zero-point energy, spin–orbit coupling, a Hubbard U or long-range dispersion forces."}, "notes": ["Eu's 4f electrons are in the valence. Functionals often place such levels poorly, and we haven't tested revPBE on them."], "structure": {"cell": {"a": 4.27, "c": 10.055}, "sites": [["Eu", "2a", 0, 0, 0], ["Pd", "4d", 0, 0.5, 0.25], ["Si", "4e", 0, 0, 0.3792]], "relaxed_in": "revPBE", "starting_structure": "a calculated one from the Materials Project", "before_relaxation": {"space_group": "I4/mmm", "cell": {"a": 4.237, "c": 9.953}, "sites": [["Eu", "2a", 0, 0, 0], ["Pd", "4d", 0, 0.5, 0.25], ["Si", "4e", 0, 0, 0.3785]]}}, "values": {"volume_Å3_per_atom": 18.33, "density_g_per_cm3": 7.63, "formation_energy_eV_per_atom": -0.808, "band_gap_eV": 0.0, "magnetic_order": "antiferromagnetic", "net_spin_moment_μB_per_formula_unit": 0.0, "largest_atomic_spin_moment_μB": 6.66}, "notes_on_the_results": {"notes": ["Relaxed EuPd₂Si₂: space group I4/mmm, 5 atoms in the primitive cell, 18.33 Å³ per atom, 7.63 g/cm³", "Neighbours: Eu has 8 Si at 3.25 Å and 8 Pd at 3.30 Å [2 more Si at 3.81 Å]. Pd has 4 Si at 2.50 Å, 4 Pd at 3.02 Å and 4 Eu at 3.30 Å. Si has 1 Si at 2.43 Å, 4 Pd at 2.50 Å and 4 Eu at 3.25 Å [1 more Eu at 3.81 Å].", "Formation energy: −0.808 eV per atom, from bcc Eu (space group Im-3m, antiferromagnetic in revPBE), fcc Pd (space group Fm-3m, ferromagnetic in revPBE, unlike the real metal) and Si (space group Fd-3m).", "Magnetism: antiferromagnetic, with no net moment. Spins are parallel out to 4.27 Å, and opposed in all of the Eu–Eu pairs at 5.86 Å and in none at 6.04 Å. The spins form alternating (001) layers, 5.0 Å apart. The moments within atomic spheres, whose radii are about 0.4 of each atom's shortest bond and so grow with it, are Eu ±6.66 μB.", "This is the lowest state found from four collinear starts. On the structure relaxed from parallel spins, rougher runs with fewer k-points give the states these energies in meV per Eu, by the share of Eu–Eu pairs that are opposed: this order (none at 4.28 Å and all at 5.86 Å), −14.3; all at 4.28 Å and half at 5.86 Å, −8.8; half at 4.28 Å and half at 5.86 Å, −2.3; parallel, 0. With each relaxed and with the full k-points, this state lies 14.5 meV per Eu below parallel spins.", "Band gap (revPBE): none, so it is a metal. The density of states at the Fermi level, averaged over about 0.1 eV, is 0.92 per eV per atom."]}, "run_times": {"this_calculation": ["revPBE single point, 10 runs (spin-polarised): from 6 s (5 atoms, 128 k-points) to 22 s (10 atoms, 486 k-points) on 4 vCPUs (AMD EPYC), summing to 1.9 min.", "revPBE relaxation (5 atoms, 512 k-points, spin-polarised, 6 steps): 12 s on 4 vCPUs (AMD EPYC).", "revPBE relaxation (10 atoms, 486 k-points, spin-polarised, 5 steps): 11 s on 16 vCPUs (AMD EPYC).", "revPBE single point with band energies (10 atoms, 486 k-points, bands at 126 k-points, spin-polarised): 9 s on 16 vCPUs (AMD EPYC).", "Together these used 14 vCPU-minutes."]}}